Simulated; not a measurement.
{"formula": "TlGaTe2", "space_group": "I4/mcm", "property": "lattice thermal conductivity", "of": {"temperature_K": 600}, "method": {"name": "the phonons' Boltzmann equation with three-phonon, four-phonon and isotope scattering, and wave-like tunnelling between branches, on forces from r²SCAN+rVV10", "program": "The DFT code, phono3py 4.13 and FourPhonon 1.3, with our own scripts for the force constants", "known_error": "In our tests near 300 K, some in PBEsol, crystals that were too anharmonic for this method or had imaginary modes came out at 0.3 to 4 times the measured value."}, "notes": ["Wavevectors q are in the reciprocal axes of the conventional cell. After ≡ comes the shortest equivalent one.", "The vibrations are calculated without spin–orbit coupling, which can shift them with such heavy atoms.", "The remaining notes are on the crystal's structure and ground state.", "Without spin–orbit coupling, a narrow gap in r²SCAN+rVV10 of a compound of Sb, Te, Hg or Tl can be too wide as well as too narrow.", "With spin–orbit coupling a gap in r²SCAN+rVV10 is usually too narrow, so it needn't be nearer the real one than the gap without."], "caution": "Some of these results are doubtful; see the notes after them.", "values": {"conductivity_W_per_m_K": null}, "structure": {"cell": {"a": 8.465, "c": 6.837}, "sites": [["Tl", "4a", 0, 0, 0.25], ["Ga", "4b", 0, 0.5, 0.25], ["Te", "8h", 0.1691, 0.6691, 0]], "relaxed_in": "r²SCAN+rVV10", "starting_structure": "a measured one from the Crystallography Open Database"}, "ground_state": {"method": "r²SCAN+rVV10", "program": "dft", "energy_above_hull_meV_per_atom": 0, "magnetic_order": "none"}, "notes_on_the_results": {"notes": ["The conductivity isn't settled, since at 600 K the calculated widths of its phonons are on average 17.2% of their frequencies, counting none as over 100%, and we trust this perturbation theory only up to 8%. Without four-phonon scattering, whose calculated rates are unsure once they are so high, the mean width would be 7.6%. The fitted force constants give no imaginary phonon.", "The solution itself came to 0.33 W/(m K), as a mean over directions. That and the figures below may be far off, and count as no values. In our tests, crystals that were too anharmonic mostly came out at 0.4 to 0.9 times their measured conductivities, but CuI at 4 times. The force constants were fitted to the forces in 90 randomly displaced supercells, with Born charges found by perturbation theory with r²SCAN.", "By direction, the solution came to 0.18 W/(m K) in the plane of a and b, and 0.62 along c.", "The heat capacity is 1.34 MJ/(m³ K). In displacements as large as classical thermal motion's, the cubic forces are 29% of the harmonic ones. The strongest bonds set that figure, which says little of a loosely held atom. Over all the modes, most of which carry little heat, the phonons' widths are on average 17.2% of their frequencies, and would be 7.6% without four-phonon scattering. Four-phonon collisions make 42% of the scattering of those that carry the heat.", "Half of the heat is carried by phonons below 48 cm⁻¹, and nine tenths below 192, in a spectrum that reaches 227 and whose widest gap runs from 138 to 165. Half is carried by free paths of over 1.6 nm, in modes that hold 4.3% of the heat capacity. Half is carried by phonons that are faster than 1.3 km/s, and half by those that live longer than 1.4 ps. These medians follow whichever modes still carry the heat, so more scattering can raise them. Those figures are of the mean over directions. In the worst one, half of the heat is carried by modes that hold 0.15% of the heat capacity, and the carriers' velocities have a median component that way of 0.92 km/s, and their lifetimes a median of 5.7 ps. In the best, those are 4.8%, 1.2 km/s and 1.1 ps.", "By frequency, in steps of 25 cm⁻¹ from zero, the shares of the heat are 36, 15, 13, 13, 5, 2, 0, 6 and 8%. By branch, counted from the lowest at each wavevector, the first 6 carry 10, 15, 12, 2, 4 and 5%, and the other 18 together 51%.", "These are the 8 modes with the largest shares of the heat on this mesh of 1,458 wavevectors, each with its number of equivalent wavevectors, its frequency, speed and lifetime, and their joint share: branch 3 at q = (1/9, 0, 0), ×4, 11 cm⁻¹, 2.4 km/s, 24 ps, 4.3%; branch 2 at q = (1/9, 0, 1/9), ×8, 11 cm⁻¹, 1.5 km/s, 20 ps, 2.8%; branch 3 at q = (1/9, 0, 1/9), ×8, 19 cm⁻¹, 2.6 km/s, 5.2 ps, 2.4%; branch 2 at q = (1/9, 0, 0), ×4, 7 cm⁻¹, 1.4 km/s, 34 ps, 2.0%; branch 3 at q = (0, 0, 1/9), ×2, 17 cm⁻¹, 3.0 km/s, 9.1 ps, 1.7%; branch 3 at q = (1/9, 1/9, 0), ×4, 15 cm⁻¹, 2.4 km/s, 10 ps, 1.7%; branch 1 at q = (1/9, 0, 0), ×4, 6 cm⁻¹, 1.4 km/s, 25 ps, 1.5%; branch 1 at q = (1/9, 0, 1/9), ×8, 10 cm⁻¹, 1.4 km/s, 12 ps, 1.5%. The modes nearest Γ also stand for the longer waves that the mesh misses, so their shares, and those of the lowest frequencies, depend on the mesh. The four-phonon rates are sampled at random, so the lifetime and share of a mode that is scattered mostly that way can be far off.", "It would be 68% higher without four-phonon scattering, 1% higher with one isotope of each element, and the same by relaxation times. Tunnelling between modes gives 26% of it, or 0.09 W/(m K), which is left out of the shares of the heat above. Our own correction for the longest sound waves, which phono3py's mesh samples poorly, gives 6% of the conductivity. In grains of 100 nm, whose walls scatter every phonon, it is 0.31 W/(m K), or 94% as much. That includes 0.09 W/(m K) of tunnelling, which was calculated again with the walls' scattering added to the modes' widths. Of the heat in those grains, tunnelling aside, half is carried below 56 cm⁻¹ and nine tenths below 196, and the lowest three branches carry 33%. With tunnelling, the conductivity within such a grain is 0.16 W/(m K) along a, 0.16 along b and 0.60 along c. Tunnelling isn't calculated again for the mean values without four-phonon scattering and with one isotope of each element, but is held at 0.09 W/(m K).", "By the fitted force constants, the lowest optical mode at Γ is 22 cm⁻¹, moving the atoms mostly along c, with 61% of its kinetic energy on Tl and 30% on Te; and the lowest mode of the waves that double the cell, at the zone-boundary point q = (0, 0, 1) ≡ (1, 0, 0), is 17 cm⁻¹, moving the atoms mostly along c, with 100% of its kinetic energy on Tl. Under 40 cm⁻¹ the fit can be off by tens of cm⁻¹, and can hide a weak instability. A mode can be low because its atoms are heavy, so these shares needn't show which atom is held most loosely.", "At 600 K its phonons are strongly damped. Heat then also shifts their frequencies, which is left out, and can change the value by a third or more.", "A separate calculation of its harmonic spectrum, by frozen waves, found no imaginary mode at its own wavevectors."]}, "run_times": {"this_property": ["Drawing of randomly displaced supercells: 1 s on 4 vCPUs (AMD EPYC).", "r²SCAN+rVV10 single point, 86 runs: from 9 s (32 atoms, 6 k-points) to 25 s (24 atoms, 36 k-points) on 16 vCPUs (AMD EPYC), summing to 20 min.", "r²SCAN+rVV10 single point, 8 runs (24 atoms): from 20 s (2×2×2 k-mesh) to 26 s (9 k-points) on 4 vCPUs (AMD EPYC), summing to 2.9 min.", "r²SCAN DFPT permittivity and Born charges with their ground state (8 atoms, 192 k-points, further k-points of its own for the field's response): 49 s on 16 vCPUs (Intel Xeon).", "phono3py and FourPhonon, phonon Boltzmann transport with three-phonon scattering and randomly sampled four-phonon processes, after a fit of force constants to given forces (8 atoms, 1,458 three-phonon q-points): 4.0 min on 16 vCPUs (AMD EPYC).", "Together these used 6.8 vCPU-hours."]}}